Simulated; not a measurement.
{"formula": "Cu3MgV4O14", "space_group": "P1", "property": "effective masses", "method": {"name": "r²SCAN without spin–orbit coupling or phonons, as the bare bands' conductivity masses, averaged over each edge's carriers at 300 K", "program": "The DFT code and BoltzTraP2 26.3.1", "known_error": "We have no test on magnets or on bands as narrow as its electrons' and holes', whose masses depend strongly on the functional, and whose real carriers often hop as small polarons."}, "notes": ["A carrier's mass is the harmonic mean over directions.", "The distance to the next band is the least at one k-point, among the states within 0.1 eV of the edge.", "A density-of-states mass is that of one band with both spins which would hold as many carriers.", "The moments are held in their order, which a real crystal may have lost at 300 K. Another order, even of nearly the same energy, can halve or double a heavy mass.", "Coordinates of k are in the reciprocal axes of the conventional cell.", "The remaining notes are on the crystal's structure and ground state.", "r²SCAN can choose the wrong magnetic order, or give one to a crystal that really has none."], "caution": "Some of these results are doubtful; see the notes after them.", "structure": {"cell": {"a": 5.527, "b": 5.597, "c": 10.099, "alpha": 104.09, "beta": 103.53, "gamma": 92.44}, "sites": [["Cu", "1a", 0, 0, 0], ["Cu", "1a", 0.15, 0.8525, 0.5014], ["Cu", "1a", 0.6239, 0.6094, 0.5285], ["Mg", "1a", 0.7969, 0.4965, 0.0368], ["V", "1a", 0.3793, 0.7779, 0.225], ["V", "1a", 0.3805, 0.6789, 0.7998], ["V", "1a", 0.8403, 0.2293, 0.3022], ["V", "1a", 0.9393, 0.2286, 0.7272], ["O", "1a", 0.0335, 0.0627, 0.3846], ["O", "1a", 0.0856, 0.7641, 0.1162], ["O", "1a", 0.1998, 0.8654, 0.8763], ["O", "1a", 0.2519, 0.3666, 0.7684], ["O", "1a", 0.3759, 0.7174, 0.3856], ["O", "1a", 0.3906, 0.7378, 0.6382], ["O", "1a", 0.5308, 0.077, 0.2566], ["O", "1a", 0.5354, 0.5737, 0.1427], ["O", "1a", 0.6651, 0.7148, 0.9097], ["O", "1a", 0.7506, 0.4035, 0.6487], ["O", "1a", 0.8476, 0.5146, 0.4099], ["O", "1a", 0.8651, 0.2198, 0.8845], ["O", "1a", 0.9222, 0.2493, 0.1499], ["O", "1a", 0.9178, 0.9437, 0.6154]], "relaxed_in": "r²SCAN", "starting_structure": "a calculated one from the Materials Project"}, "values": {"electron_mass_mₑ": 4.0, "electron_masses_by_direction_mₑ": {"at 2° from c": 2.5, "at 2° from [1−10]": 3.4, "at 18° from [110]": 15}, "electron_density_of_states_mass_mₑ": 3.6, "effective_density_of_conduction_states_at_300_K_per_cm3": 1.7e+20, "conduction_bottom_at": "near k = (0.13, 0.13, −0.51)", "distance_to_the_next_conduction_band_of_its_spin_eV": 0.07, "distance_to_the_conduction_bottom_of_the_other_spin_eV": 0.08, "hole_mass_mₑ": 19, "hole_masses_by_direction_mₑ": {"at 4° from a": 14, "at 3° from the normal to the ac plane": 21, "at 17° from the normal to the ab plane": 27}, "hole_density_of_states_mass_mₑ": 9.9, "effective_density_of_valence_states_at_300_K_per_cm3": 7.8e+20, "valence_top_at": "zone-boundary point k = (0.5, 0.5, −0.5)", "distance_to_the_next_valence_band_of_its_spin_eV": 0.01, "distance_to_the_valence_top_of_the_other_spin_eV": 0.05}, "ground_state": {"method": "r²SCAN", "program": "dft", "energy_above_hull_meV_per_atom": 4, "magnetic_order": "ferrimagnetic"}, "notes_on_the_results": {"notes": ["HSE06 puts the conduction bottom at zone-boundary point k = (0, 0, 0.5), so the electrons' masses may differ from these.", "The gap of these bands, 1.35 eV, is well under HSE06's, 3.48, but HSE06 can overstate the gaps of such compounds, so either may be the nearer.", "The remaining notes are on the crystal's structure and ground state.", "Without a U, the gap in r²SCAN of a compound with moments on an open d shell can be several times too narrow."]}, "run_times": {"this_property": ["r²SCAN single point with band energies, 5 runs (22 atoms, 192 k-points, spin-polarised): from 59 s (bands at 2 k-points) to 2.8 min (bands at 320 k-points) on 16 vCPUs (AMD EPYC), summing to 11 min.", "BoltzTraP2, band interpolation and Boltzmann transport (22 atoms, 14 bands, 360 irreducible k-points): 7 s on 4 vCPUs (AMD EPYC).", "Together these used 2.9 vCPU-hours."]}}